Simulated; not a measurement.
{"formula": "Sc2NiPt", "space_group": "Amm2", "property": "Bader charges", "method": {"name": "r²SCAN, with Bader's analysis of the density", "program": "our DFT code", "known_error": "In our tests on over 100 crystals, our DFT code's and VASP's mean charges of an element differed by 0.01 e in the median, and by about 0.3 e at most, in perchlorates, where our DFT code's match a calculation with all the electrons."}, "notes": ["A Bader charge is not an oxidation state: in a salt it's usually smaller, and in an alloy it also counts how the atoms share the space.", "Our own script averages the atoms' charges, and gives any maximum of the density on a bond between two like atoms of a non-metal or metalloid to those atoms.", "Electrons between the atoms, as in an electride, count as an atom's unless the density has a maximum there.", "The values leave out spin–orbit coupling."], "caution": "The crystal's structure or ground state is in some doubt; see the notes after the results.", "structure": {"cell": {"a": 4.234, "b": 3.448, "c": 9.658}, "sites": [["Sc", "2a", 0, 0, 0], ["Sc", "2b", 0.5, 0, 0.2824], ["Ni", "2a", 0, 0, 0.7245], ["Pt", "2b", 0.5, 0, 0.5621]], "relaxed_in": "r²SCAN", "starting_structure": "a calculated one from the Alexandria database"}, "values": {"mean_charges_e": {"Sc": 1.57, "Ni": -1.21, "Pt": -1.94}, "mean_basin_volumes_Å3": {"Sc": 11.2, "Ni": 21.0, "Pt": 27.2}}, "ground_state": {"method": "r²SCAN", "program": "our DFT code", "energy_above_hull_meV_per_atom": 41, "magnetic_order": "none"}, "notes_on_the_results": {"notes": ["The remaining notes are on the crystal's structure and ground state.", "Another structure of this formula, one from the Materials Project in space group Fm-3m, lies 40 meV per atom below the crystal."]}, "run_times": {"this_property": ["Our DFT code, r²SCAN single point with Bader charges (4 atoms, 2,940 k-points): 61 s on 4 vCPUs (Intel Xeon)."]}}